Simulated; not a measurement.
{"what": "Modifying a surface, as before an etch: added Cl, on bare Si(111), with adatoms and rest atoms (2×2)", "coverage": "4 Cl atoms in the cell, which is 2.6 per nm², or 1/3 for each (1×1) cell of the unreconstructed face", "series": "The coverage changes, through 2, 4, 6, 8, 12, 16, 18 and 24 in the cell.", "method": "Plane-wave PAW DFT in our DFT code, with a smooth cutoff centred on 570 eV, a Γ-centred 3×3 mesh, a dipole correction, and Gaussian smearing of 0.02 eV, extrapolated to zero. Slabs and gases were relaxed in r²SCAN+rVV10. RPBE, rev-vdW-DF2 and HSE06 are single points on the r²SCAN+rVV10 structures and lattice, and of those only rev-vdW-DF2 has dispersion. The cell keeps the untreated lattice, so a modified layer can be strained. Energies have no zero-point, thermal or spin–orbit terms, and none is a barrier. Each slab's energy had a search for lower electronic states, spin-polarised ones included (a lighter one in HSE06). Each gas is the lowest of a few shapes, in each functional's own lowest spin, which needn't be the measured ground state.", "starting_surface": "H₁₂Si₇₅, over 153.5 Å². The slab was cut from the bulk crystal, with 3 bilayers, adatoms on T4 sites and an H-capped back. The lowest bilayer and its H are held. The (2×2) pattern is a model of the real face's larger 7×7 reconstruction.", "search": "Basin hopping with short anneals, on the learned potentials PET-MAD-XS and PET-MAD-S (1.6), which have no spin, tried 3,963 structures, with the added atoms on the surface, in its bonds and beneath it. From the lowest, 200 more were tried on another learned potential. The lowest structures on like materials, at a neighbouring coverage (after a further search) and with other added elements were also tried here, first on a learned potential. The surface's own atoms could move, but none was added or lost. A structure didn't count if a molecule had come off, if two like added atoms had bonded, if one lay among the held atoms, or if it stood over 6 Å above the starting top. DFT calculated 20 of them and relaxed 9, with PET-MAD-S choosing the optimiser's steps. DFT ranked them without spin, apart from the few that had a search for lower states, and then tried 2 of the others again with spin. The lowest in this cell needn't be the real surface's form, nor one that it can reach.", "known_errors": "This kind's check against measurements passed for structures, and missed for energies and levels. In r²SCAN+rVV10, 25 bond lengths of adatoms on metals, Si and Ge were off by a mean 1.3% (0.03 Å), and the commonest site was right in all 30 layers, though for I on Ni(100) the lowest structure was a rebuilt one, and not the measured overlayer. It overbound H, O, Cl and I on metals by a mean 12% of the bond to the free atom (0.41 eV in 14 cases, against a mark of 8%), and by 28% in the four with a halogen. On those 14, rev-vdW-DF2 erred by 12% and RPBE by 5%. They take the lowest calculated coverage, which can be below the measured one. In r²SCAN+rVV10, eight changes of a work function, ionisation energy or electron affinity were off by a mean 38% (0.51 eV, against a mark of 25%), and 11 of 12 measured signs were right. The largest error was 87% (2.6 eV), for O on diamond, where the search found a rebuilt layer that the real surface needn't have. No binding energy was checked on a semiconductor. Against nine measured enthalpies of reactions among main-group gases, the bare electronic energies were off by a mean 2% (0.16 eV) in r²SCAN+rVV10, 8% in RPBE, 5% in rev-vdW-DF2 and 2% in HSE06. Against four of tungsten's fluorides, which also lack spin–orbit coupling, r²SCAN+rVV10 overbound by a mean 7% (0.9 eV). Removal energies haven't been checked against measurements, and aren't etch rates. They can jump by several eV between coverages, with how well the hole heals. Of about 1,600 whose remaining atoms another calculation also reached, a fifth were over 10% lower with the rest in its lowest known form. RPBE's removal energies can be far below the others'. In one test each on Si, TiN and HfO₂, relaxing the slabs in RPBE at its own volume raised them by 1, 5 and 19% (up to 0.65 eV), which closed under a fifth of that difference. A second search, twice as hard and from another seed, ended over 0.05 eV a cell above or below the first in 3 of 78 plain overlayers, and in 33 of 76 rebuilt layers. Those 33 differed by a median 3% of the mean reaction energy (0.04 eV), and four by over 10%. On the same structures and one k-point, VASP differed from our DFT code by a mean 0.7% in both 173 reaction energies (0.01 eV) and 100 removal energies (0.03 eV). Lower structures can still have been missed. A rebuilt layer's shift of levels depends on the structure that its search ended in, which all the methods share. In 76 such layers a second search moved it by a mean 22% (0.24 eV) in r²SCAN+rVV10, and by up to 2 eV, with a change of sign. It moved 78 plain overlayers' shifts by a mean 4%, and seven of those by 0.05 to 0.5 eV.", "lowest_structure_in_r²SCAN+rVV10": "Back bonds broken in the cell: 6. Added atoms that lie beneath a neighbour: 0. Atoms other than H, N, O, S and halogens that lie over 1.2 Å from the starting places that they best match: 2 Si (up to 3.8 Å). New bonds among the surface's own atoms: 5 Si–Si.", "reaction_energies_eV (negative is downhill)": [{"reaction": "1/2 Cl₂(g) → Cl(surface)", "mean_from_the_starting_surface": {"r²SCAN+rVV10": -2.9, "RPBE": -2.44, "rev-vdW-DF2": -2.64, "HSE06": -2.78}, "methods_on_its_sign": "they agree", "mean_from_2_to_4_in_the_cell": {"r²SCAN+rVV10": -2.87, "RPBE": -2.45, "rev-vdW-DF2": -2.63, "HSE06": -2.78}}, {"reaction": "Cl(g) → Cl(surface)", "mean_from_the_starting_surface": {"r²SCAN+rVV10": -4.2, "RPBE": -3.73, "rev-vdW-DF2": -4.05, "HSE06": -4.09}, "methods_on_its_sign": "they agree"}, {"reaction": "HCl(g) → Cl(surface) + 1/2 H₂(g)", "mean_from_the_starting_surface": {"r²SCAN+rVV10": -1.93, "RPBE": -1.53, "rev-vdW-DF2": -1.78, "HSE06": -1.8}, "methods_on_its_sign": "they agree"}], "taking_off_an_atom": {"about": "The energy to take one atom of the surface into the gas, alone or with ligands from within 5 Å. PET-MAD-S ranked up to 12 unlike atoms that have enough within that reach, mostly with only their own and the nearest others, and DFT relaxed what the easiest of those left behind. That had no further search, so each value is an upper bound on its reaction's energy in this cell. A lone atom was taken from a modified site. Bonds and moves are net changes, since a like atom can drop into the hole. Only these products were tried.", "from_this_surface": [{"leaves_as": "SiCl(g)", "its_unpaired_electrons_in_r²SCAN+rVV10": 1, "energy_eV": {"r²SCAN+rVV10": 4.66, "RPBE": 4.2, "rev-vdW-DF2": 4.58, "HSE06": 4.53}, "methods_on_the_sign": "they agree", "bonds_cut": {"Si–Si": 3}, "its_ligands": "It had 1 of its 1 ligand already.", "atoms_tried": 10, "largest_move_of_the_rest_Å": 0.49}, {"leaves_as": "SiCl₂(g)", "its_unpaired_electrons_in_r²SCAN+rVV10": 0, "energy_eV": {"r²SCAN+rVV10": 4.43, "RPBE": 3.67, "rev-vdW-DF2": 4.18, "HSE06": 4.27}, "methods_on_the_sign": "they agree", "bonds_cut": {"Si–Si": 3, "Si–Cl": 1}, "its_ligands": "It had 1 of its 2 ligands, and took 1 from other atoms.", "atoms_tried": 6, "largest_move_of_the_rest_Å": 0.55}], "from_the_starting_surface": [{"leaves_as": "Si(g)", "its_unpaired_electrons_in_r²SCAN+rVV10": 2, "energy_eV": {"r²SCAN+rVV10": 5.23, "RPBE": 4.85, "rev-vdW-DF2": 5.2, "HSE06": 5.11}, "methods_on_the_sign": "they agree", "bonds_cut": {"Si–Si": 4}, "atoms_tried": 5, "largest_move_of_the_rest_Å": 0.53}]}, "the_modified_layer": {"about": "All in r²SCAN+rVV10, as means over each group. For the surface's own atoms, two numbers are the values before and after the modification. Bonds are judged by distance. A back bond joins two of the starting surface's atoms, other than H and terminal groups, and counts as broken once it's 25% longer or another atom has gone into it. ICOHP (more negative for a stronger covalent bond, and not a bond energy) and the bond order ICOBI come from our DFT code's own, still provisional projection, and compare only between bonds of the same elements. Bader's charges are left out where their basins are in doubt. Löwdin's depend on the projection, and show only trends.", "added_atoms": [{"atoms": "4 Cl, bonded to 1 Si", "height_over_those_Å": 2.08, "Bader_charge_e": -0.77, "Löwdin_charge_e": -0.22, "Cl–Si": {"length_Å": 2.076, "ICOHP_eV": -6.91, "ICOBI": 0.87}}], "lowest_and_highest_added_atom_over_the_starting_top_Å": [0.95, 2.3], "mean_distance_to_the_nearest_like_added_atom_Å": {"Cl": 4.08}, "the_surface's_atoms": [{"atoms": "4 Si, bonded to 1 Cl of the added atoms", "rise_Å": 0.03, "Bader_charge_e": [0.05, 0.7], "change_of_Löwdin_charge_e": 0.37, "back_bonds_an_atom": {"before": 3.8, "kept": 2.5, "broken": 1.2, "new": {"Si": 0.5}}, "kept_back_bonds": {"to": "Si", "length_Å": [2.392, 2.378], "ICOHP_eV": [-5.09, -5.34], "ICOBI": [0.898, 0.894]}}], "broken_back_bonds_in_the_cell": 6, "the_cell's_net_and_summed_absolute_moments_μB": {"after": [-0.0, 1.7]}}, "levels_eV": {"about": "The edges are the highest filled and lowest empty levels on the mesh, from the vacuum over the top face. The whole slab's are often states of its untreated back, so the upper half's take only levels with a third or more of their weight above about the starting slab's middle, and can jump by 1 eV or more as a level crosses that share. They are a thin slab's, which may be surface states, and aren't the bulk's ionisation energy or electron affinity.", "edges": {"r²SCAN+rVV10": {"before": {"whole_slab": [-5.07, -4.35], "upper_half": [-5.07, -4.35]}, "after": {"whole_slab": [-5.08, -4.47], "upper_half": [-5.08, -4.47]}}, "HSE06": {"before": {"whole_slab": [-5.21, -4.15], "upper_half": [-5.21, -4.15]}, "after": {"whole_slab": [-5.27, -4.36], "upper_half": [-5.27, -4.36]}}}, "rise_of_the_vacuum_level_over_the_held_atoms'_potential": {"r²SCAN+rVV10": 0.31, "RPBE": 0.34, "rev-vdW-DF2": 0.34, "HSE06": 0.39}}, "other_structures": {"others_that_r²SCAN+rVV10_relaxed_to_within_0.01_to_0.2_eV_a_cell": 0, "some_with_other_sites_or_bonds (which needn't be the next lowest)": [{"r²SCAN+rVV10_energy_above_this_one_eV_a_cell": 0.28, "added_atoms": "4 Cl bonded to 1 Si. Broken bonds of the surface's own: 6. New ones: 4."}, {"r²SCAN+rVV10_energy_above_this_one_eV_a_cell": 0.54, "added_atoms": "4 Cl bonded to 1 Si. Broken bonds of the surface's own: 0."}]}, "structure": {"about": "Relaxed in r²SCAN+rVV10, in Cartesian Å, and without its 60 deepest atoms.", "cell": [[13.315, 0.0, 0.0], [-6.657, 11.531, 0.0], [0.0, 0.0, 29.0]], "added": ["Cl 7.77 5.77 14.03", "Cl -1.09 9.57 12.68", "Cl 5.57 1.96 12.68", "Cl -4.47 11.53 12.68"], "others": ["Si 1.12 5.75 12.01", "Si 4.42 11.53 12.00", "Si 7.77 5.78 11.97", "Si -1.10 9.58 10.60", "Si -4.46 11.53 10.60", "Si 5.56 1.94 10.60", "Si 2.14 3.99 10.57", "Si 9.04 0.00 10.56", "Si 8.77 7.50 10.56", "Si -0.90 5.73 10.56", "Si 2.15 7.48 10.56", "Si 12.06 1.76 10.55", "Si 5.80 5.80 10.55", "Si 5.41 9.77 10.55", "Si 8.78 4.08 10.55", "Si 4.44 7.68 9.97", "Si 11.09 3.85 9.97", "Si -2.21 7.61 9.91", "Si 7.70 9.57 9.91", "Si 4.45 3.92 9.91", "Si 7.82 1.97 9.91", "Si 1.04 1.95 9.90", "Si 1.17 9.56 9.90", "Si -2.22 11.53 9.83", "Si 1.13 5.73 9.38", "Si 4.40 11.53 9.38", "Si 7.78 5.79 9.31"]}, "run_times": ["r²SCAN+rVV10 relaxation of the starting surface in our DFT code, with other functionals' single points (87 atoms): 509 s on 16 vCPUs (AMD EPYC).", "r²SCAN+rVV10 relaxations of a gas in our DFT code, with other functionals' single points, 7 runs (1 to 3 atoms): 29 to 470 s each on 8 vCPUs (AMD EPYC).", "r²SCAN+rVV10 relaxations with the treatment undone, in our DFT code (87 atoms): 231 s on 16 vCPUs (Intel Xeon 6975P-C).", "r²SCAN+rVV10 relaxations of the surfaces that products leave behind, in our DFT code, with other functionals' single points, 2 runs (86 to 88 atoms): 1,273 to 6,879 s each on 16 vCPUs (AMD EPYC).", "HSE06 single points in our DFT code, from r²SCAN+rVV10's states, 2 runs (87 to 91 atoms): 68 to 86 s each on one H100.", "basin hopping on the learned potentials PET-MAD-XS and PET-MAD-S (1.6), 4 runs (91 atoms): 752 to 992 s each on 16 vCPUs (AMD EPYC, Intel Xeon).", "random changes to structures, with no calculation: 6 s on 4 vCPUs (AMD EPYC).", "relaxations with a learned potential, and not DFT, 8 runs (91 atoms): 1 to 13 s each on one shared H100.", "r²SCAN+rVV10 relaxations of a coverage's candidates in our DFT code, with other functionals' single points, 2 runs (91 atoms): 2,818 to 7,024 s each on 16 vCPUs (AMD EPYC, AMD EPYC 9755).", "a look for atoms to remove, on the learned potential PET-MAD-S (1.6): 85 s on 16 vCPUs (Intel Xeon)."]}